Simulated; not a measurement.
{"formula": "Ti3Cu3O", "space_group": "Fd-3m", "property": "dilute substitutional solute", "of": {"solute": "Hf"}, "method": {"name": "r²SCAN supercell, relaxed in a fixed cell and corrected for its strain", "program": "dft", "known_error": "In pure non-magnetic metals, plain r²SCAN missed 22 measured heats of solution by 0.13 eV on average and up to 0.5, 32 changes of volume by 0.6 Å³ and up to 3.8, with transition metals' the worst, and 18 bindings with a vacancy by 0.07 eV and up to 0.2, and all three heats at saturation were 0.3 to 0.7 eV too high; no compound was checked; no magnet was checked in this functional."}, "notes": ["One atom of Hf took the place of one of Ti or Cu or O in a ferromagnetic supercell of 112 atoms that repeats every 11.2 Å, and the atoms were relaxed in the fixed cell. Each of four unlike sites was calculated.", "An element's sites are numbered in the order in which the structure lists them.", "The remaining notes are on the crystal's structure and ground state.", "r²SCAN binds monovalent Cu in oxides too weakly against divalent Cu and the metal, by about 0.1 eV for each Cu atom in our test against measurement. So it makes Cu₂O unstable against CuO and Cu, though the real one is stable."], "caution": "Some of these results are doubtful; see the notes after them.", "structure": {"origin_choice": 2, "cell": {"a": 11.167}, "sites": [["Ti", "48f", 0.4389, 0.125, 0.125], ["Cu", "16c", 0, 0, 0], ["Cu", "32e", 0.2087, 0.2087, 0.2087], ["O", "16d", 0.5, 0.5, 0.5]], "relaxed_in": "r²SCAN", "starting_structure": "a measured one from the Crystallography Open Database"}, "values": {"replaces": "Ti", "heat_of_solution_from_its_element_eV": -0.22, "chemical_potential_of_the_replaced_atom_for_that_heat_from_its_element_eV": -0.38, "heat_of_solution_at_saturation_eV": 0.73, "change_of_volume_Å3_per_solute_atom": 4.6}, "ground_state": {"method": "r²SCAN", "program": "dft", "energy_above_hull_meV_per_atom": 5, "magnetic_order": "ferromagnetic"}, "notes_on_the_results": {"notes": ["Its heat of solution on Ti is −0.22 eV, counted from hcp Hf (space group P6_3/mmc), so dissolving it gives off heat. That is for the growth of the host that favours the solute most, with a chemical potential, counted from the element at 0 K, of −0.38 eV for Ti, in equilibrium with solid TiCu₄ from the Materials Project, solid TiO from the Materials Project and solid Ti₄Cu₂O from the Materials Project. The heat would be 0.45 eV on Cu1, 0.64 eV on Cu2 and 4.36 eV on O, in the growth that favours each. At saturation the heat on Ti is 0.73 eV, with chemical potentials, counted from the elements at 0 K, of −0.95 eV for Hf and −0.38 eV for Ti, in equilibrium with solid TiCu₄ from the Materials Project, solid TiO from the Materials Project, solid Ti₄Cu₂O from the Materials Project and solid HfO₂ from the Materials Project. The higher the heat at saturation, the less dissolves.", "With the Hf on Ti, relaxing moves the nearest atoms: 2 O by 0.05 Å outwards. The Hf ends 0.10 Å off the site, and as nearest neighbours has 2 O at 2.17 Å. By the cell's stress and the host's bulk modulus, each atom of Hf would swell the crystal by 4.6 Å³, or 37% of a mean atom's volume. The Hf has next to no moment. It changes the crystal's net moment by −0.36 μB.", "On Cu1 the Hf would change the volume by +10.2 Å³, and has 6 Cu at 2.53 Å and 6 Ti at 2.99 Å. On Cu2 it would change the volume by +9.9 Å³, and has 6 Cu at 2.49 to 2.60 Å and 6 Ti at 2.79 to 2.99 Å. On O it would change the volume by +17.8 Å³, ends 0.86 Å off the site, and has 6 Ti at 2.35 to 2.73 Å.", "No site between the atoms was calculated. Each cell was relaxed again after the Hf had been pushed 0.3 Å off its place, so that no symmetry could hold it. That lowered the cell's energy by 0.81 eV for the lone Hf on O, and the results above are for that form. A lower form may still have been missed. Zero-point motion and the entropy of vibrations are left out.", "The remaining notes are on the crystal's structure and ground state.", "DFT often gives a metal weak moments that the real one lacks, so this one's may not be real."]}, "run_times": {"this_property": ["Choice of a supercell, 2 runs: 1 s each on 16 vCPUs (AMD EPYC).", "r²SCAN single point (28 atoms, 432 k-points, spin-polarised): 24 s on 16 vCPUs (AMD EPYC).", "r²SCAN single point, 6 runs (spin-polarised): from 27 s (28 atoms, 432 k-points) to 11 min (112 atoms, 108 k-points) on 16 vCPUs (AMD EPYC), summing to 32 min.", "r²SCAN single point (112 atoms, 108 k-points, spin-polarised): 30 min on 32 vCPUs (Intel Xeon).", "r²SCAN relaxation in a fixed cell, 12 runs (112 atoms, 3×3×3 k-mesh, spin-polarised): from 2.0 min (4 steps) to 16 min (6 steps) on 16 vCPUs (AMD EPYC), summing to 86 min.", "r²SCAN relaxation in a fixed cell (112 atoms, 3×3×3 k-mesh, spin-polarised, 6 steps): 9.7 min on 32 vCPUs (AMD EPYC).", "Together these used 53 vCPU-hours.", "Its runs, timed or not, include those on the perfect crystal, but not any shared ones behind its elements' energies and its competing phases."]}}